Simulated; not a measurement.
{"formula": "Y3RhZn2", "space_group": "Cmmm", "property": "electric field gradients and quadrupole couplings", "method": {"name": "r²SCAN", "program": "dft", "known_error": "In our tests on 74 crystals, 83 quadrupole couplings of various elements lay typically 10% from the measured ones, and within 25% four times in five, though small ones can be far off."}, "caution": "Some of these results are doubtful; see the notes after them.", "structure": {"cell": {"a": 4.957, "b": 14.875, "c": 7.045}, "sites": [["Y", "4k", 0, 0, 0.2437], ["Y", "8n", 0, 0.3303, 0.2397], ["Rh", "4i", 0, 0.164, 0], ["Zn", "2b", 0.5, 0, 0], ["Zn", "2c", 0.5, 0, 0.5], ["Zn", "4j", 0, 0.1662, 0.5]], "relaxed_in": "r²SCAN", "starting_structure": "a guess, made by putting other elements into another crystal's structure, and relaxing or resizing it with learned potentials"}, "values": {"sites": null}, "ground_state": {"method": "r²SCAN", "program": "dft", "energy_above_hull_meV_per_atom": 7, "magnetic_order": "none"}, "notes_on_the_results": {"notes": ["The gradients are for atoms at rest. Vzz is the tensor's principal value of largest size, in 10²¹ V/m², and η its asymmetry. C_Q is the size of eQVzz/h, for ⁶⁷Zn, which has spin 5/2 and Q = +122 mb (Stone, IAEA, INDC(NDS)-0833, 2021). A site's number counts its element's sites in the structure's order. None is given as a value, since a gradient at Zn didn't settle.", "At Zn1, Vzz = −2.08 along c and η = 0.11, so ⁶⁷Zn has C_Q = 6.14 MHz and its highest NQR line at 1.84 MHz.", "The gradient at Zn2 didn't settle, since its Vzz of about −0.20 changes by 0.14 on a coarser mesh of k-points.", "At Zn3, Vzz = +1.00 along c and η = 0.10, so ⁶⁷Zn has C_Q = 2.96 MHz and its highest NQR line at 0.885 MHz. A coarser mesh of k-points changes it by 21%.", "Vzz at other sites: Y1 +2.58, Y2 +1.32, Rh −0.73. Vzz at Rh is unsure, since it changes much with the k-points.", "At another element's site that isn't called unsure, a coarser mesh of k-points may change the gradient by up to a quarter, or by 0.04 × 10²¹ V/m² where it is small.", "The remaining notes are on the crystal's structure and ground state.", "Learned potentials relaxed some other structures of this formula and put them higher, and DFT didn't calculate them, so one may still be lower."]}, "run_times": {"this_property": ["r²SCAN single point with electric field gradients, 2 runs (12 atoms): 13 s (360 k-points) and 21 s (756 k-points) on 16 vCPUs (AMD EPYC)."]}}